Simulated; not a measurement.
{"material": "amorphous SiO₂/largely crystalline HfO₂ with an oxide layer of 50% Al and 50% Ho, at 10.9×10¹⁴ cations/cm²", "family": "thinner and thicker dipole layers between amorphous silica and largely crystalline hafnia", "design": {"dopant": "Al", "codopant": "Ho", "share": 50, "cations": 12}, "added_cations_1e14_per_cm2": {"Al": 5.44, "Ho": 5.44}, "method": "Learned potentials made this structure. NEP89 quenched the two films, and PET-MAD relaxed them, and then, with every mass set to 25 u, melted the middle of the stack at 5000 K, held it at 3200 K for 4.5 ps, cooled it to 1400 K in 9 ps and then to 100 K, and relaxed it. r²SCAN in our DFT code at 500 eV (PAW, Γ point, dipole correction) then relaxed it for up to 12 steps, towards 0.12 eV/Å. Atoms tagged 0 stayed where the potentials put them, and those tagged 2 moved as one body. The undoped stacks' and crystalline oxides' values were calculated beforehand in our DFT code, with the same PAW files. A threshold shift is the vacuum step of a blank, which is the same stack with a layer of HfO₂, less this stack's. The learned potential is poor for open 4f shells, so it melted Y in place of Ho, and only the DFT relaxation tells the two apart. There Ho is trivalent, with its 4f electrons held in the core, so their levels are left out of the gap. The blank's layer has as many cations as this one. What HSE06 adds to the blank is taken from a blank with eight. No cell was tested for whether bonds still join the silica to the hafnia.", "check_against_measurements": "At this dose the method failed its check. With La, Al and Y, mean shifts from the blank were 0.37 V off, where predicting no shift gives 0.29, though the three came out in the measured order. From the stack with no layer, which wasn't the check's zero, they were 0.20 V off. The measured values were interpolated or scaled from other doses, and the other elements and quantities are unchecked at this one. Measured with Al alone, in other stacks: +40 mV for each 10¹⁴/cm² (Suarez-Segovia et al., IEEE Electron Device Letters), and +0.12 V for 0.56 nm of its oxide (Zheng et al., IEEE Transactions on Electron Devices, 2022). No measured shift was compared for Ho.", "limits": "There is no silicon channel, gate metal or fixed charge, and the layer was put at the interface by hand. The potentials have no explicit long-range electrostatics. PET-MAD's energies favour large dipoles more than r²SCAN's do, so it probably exaggerates differences between layers. The slab's free faces can set its gap. The melt's height is fixed by an assumed volume for each oxide, which the added thickness mostly repeats.", "note": "This is one small glass. Its step scatters from glass to glass by 0.6 to 1.2 V, depending on the layer, so only the mean of many is a prediction. A state's shares are as our DFT code divides it among the atoms, and another division would give other shares.", "caution": "Some of these results are doubtful; see the notes after them.", "zero_of_the_shifts": "The blank only adds HfO₂ to HfO₂, which should shift nothing, yet its vacuum step lies 0.41 ± 0.05 V from that of the stack with no layer, for an unknown cause. So the zero of these shifts is unsure by about that much, and those from the blank were mostly more negative than the measured ones. This layer's mean shift is negative from the blank and positive from the stack with no layer, so the calculation doesn't show which way it moves a threshold.", "threshold_shift_of_all_cells_V": {"mean": -0.282, "standard_error": 0.087, "cells": 128, "mean_from_the_stack_with_no_layer": 0.128}, "r2SCAN": {"vacuum_step_hafnia_less_silica_eV": -1.809, "slab_gap_eV": 3.867, "highest_filled_state_shares": {"O": 0.95, "Si": 0.03, "Hf": 0.0, "Al": 0.0, "Ho": 0.01}, "lowest_empty_state_shares": {"O": 0.48, "Si": 0.01, "Hf": 0.38, "Al": 0.02, "Ho": 0.12}, "threshold_shift_V": 0.351, "largest_force_left_eV_per_angstrom": 1.086, "dopants": {"Al": {"effective_coordination_number": 4.06, "oxygen_bond_angstrom": 1.778, "share_of_its_oxygens_on_Si": 0.29, "share_of_its_oxygens_on_Hf": 0.71}, "Ho": {"effective_coordination_number": 5.23, "oxygen_bond_angstrom": 2.265, "share_of_its_oxygens_on_Si": 0.47, "share_of_its_oxygens_on_Hf": 0.63}}, "Si_O_Si_bridges": 39, "oxygens_on_one_Si": 18, "O_O_bonds": 0}, "structure_from_the_learned_potentials": {"cell_angstrom": [10.5, 10.5, 30.0], "elements": "O O O O O O O O O Si O O Si Si O Si Si Si O O O O O O O Si O O O O O Si O O O O O O O O O O Si Si Si O Si O O O Si O O O Si Si O O Si Si Si O Si O Si Si O O Si O Si Si O Hf O O O O O O O Hf Hf O O O Hf Hf O Hf O O O Hf Hf O Hf O O O Hf O O O O O O Hf O O O O Hf O O Hf O Hf Hf O O O O Hf O Hf O O O O O Hf O Hf Hf O Hf Hf O Hf O Hf O O Al Ho O O Ho O Ho O O Al Al O Al O O Al O O Al O O Ho O O O O Ho O O Ho", "tags": "100100010010101110101101110110001101111000110010000000101110111110110000222121121221112121122211111112121211212221111122122112111222221221222122111111111111111111111111111111", "positions_angstrom": [[2.256, 2.291, 10.331], [7.977, 2.748, 6.943], [0.426, 9.484, 7.525], [2.736, 7.175, 11.996], [2.584, 2.646, 5.815], [4.185, 0.449, 6.277], [9.515, 9.741, 5.339], [1.77, 5.622, 10.025], [2.039, 4.202, 7.842], [7.746, 1.691, 8.139], [0.508, 0.272, 10.453], [6.371, 1.012, 7.682], [3.267, 1.799, 9.164], [0.568, 9.525, 5.899], [7.995, 8.472, 16.459], [5.09, 4.393, 9.341], [1.428, 8.206, 15.736], [9.56, 9.828, 8.313], [6.309, 9.882, 10.687], [1.297, 8.131, 5.402], [8.363, 6.076, 10.32], [4.12, 0.563, 9.76], [8.597, 4.931, 5.702], [1.381, 9.572, 16.66], [7.55, 2.308, 9.607], [1.614, 6.131, 11.544], [0.085, 3.268, 6.314], [9.429, 4.4, 11.98], [5.2, 4.341, 10.983], [8.351, 9.051, 7.558], [9.152, 0.88, 8.143], [5.559, 10.349, 6.935], [1.643, 4.928, 12.609], [8.656, 6.541, 13.169], [2.138, 6.81, 7.577], [9.963, 9.217, 12.501], [9.375, 9.14, 9.783], [6.397, 1.31, 12.637], [0.133, 6.777, 11.53], [9.245, 4.48, 8.285], [2.243, 1.184, 7.968], [7.773, 6.522, 7.653], [9.242, 5.996, 11.698], [4.185, 7.879, 11.906], [9.147, 3.828, 6.777], [1.614, 5.299, 5.519], [5.426, 5.188, 12.364], [8.038, 7.598, 5.316], [1.598, 0.23, 5.566], [6.657, 4.666, 8.912], [1.607, 3.85, 6.323], [4.051, 5.562, 8.835], [10.165, 6.702, 6.682], [6.602, 9.758, 5.795], [7.046, 10.455, 12.02], [1.216, 6.734, 6.242], [4.3, 4.94, 13.447], [5.403, 6.799, 12.07], [4.99, 9.707, 9.733], [2.69, 1.112, 6.398], [0.031, 10.348, 17.095], [3.406, 0.515, 14.727], [9.772, 9.957, 11.125], [4.203, 8.477, 10.407], [1.392, 1.318, 11.295], [8.066, 5.465, 8.833], [4.379, 2.984, 8.86], [8.512, 0.513, 11.471], [8.619, 6.443, 6.28], [5.19, 9.317, 8.166], [2.451, 5.576, 8.59], [8.099, 9.102, 5.946], [5.43, 4.005, 22.867], [3.961, 7.505, 24.254], [2.665, 2.258, 24.629], [7.39, 5.204, 18.334], [5.107, 9.255, 24.68], [3.909, 2.504, 20.51], [0.256, 2.193, 12.058], [7.96, 4.006, 22.677], [2.657, 7.232, 16.218], [6.547, 5.755, 23.158], [1.296, 2.258, 23.154], [3.984, 0.013, 19.8], [1.443, 5.62, 21.092], [6.698, 5.938, 21.009], [1.298, 9.257, 23.152], [3.009, 4.284, 20.532], [10.358, 2.255, 24.681], [0.067, 10.436, 20.114], [1.778, 4.048, 18.962], [2.666, 9.26, 24.627], [2.664, 5.761, 24.628], [3.96, 0.505, 24.257], [0.064, 2.972, 19.133], [0.263, 1.383, 17.695], [7.238, 4.181, 20.112], [3.168, 1.8, 17.615], [1.336, 1.639, 20.62], [6.652, 0.188, 18.897], [9.6, 2.397, 16.03], [2.71, 7.507, 22.67], [1.342, 9.111, 20.944], [5.105, 5.754, 24.679], [4.797, 3.1, 15.639], [7.915, 5.758, 24.633], [10.248, 3.891, 17.28], [0.485, 3.576, 13.364], [0.18, 4.008, 22.868], [6.779, 2.286, 21.027], [0.181, 7.507, 22.866], [10.359, 9.257, 24.68], [9.211, 7.506, 24.26], [5.52, 0.403, 16.774], [9.188, 4.031, 19.951], [6.485, 4.172, 16.854], [6.596, 9.119, 21.134], [2.935, 2.152, 15.764], [3.959, 4.004, 24.258], [7.961, 0.507, 22.675], [9.3, 6.869, 20.197], [7.917, 2.259, 24.634], [7.962, 7.506, 22.675], [4.899, 1.362, 18.538], [4.133, 5.67, 19.962], [6.548, 2.257, 23.159], [9.071, 9.452, 20.89], [9.243, 1.431, 19.92], [7.268, 7.951, 19.055], [2.71, 0.507, 22.671], [5.432, 0.507, 22.867], [9.213, 0.505, 24.258], [0.182, 0.507, 22.863], [1.296, 5.758, 23.154], [6.425, 9.144, 17.478], [5.107, 2.256, 24.684], [6.548, 9.256, 23.157], [7.577, 0.495, 20.584], [5.434, 7.506, 22.866], [9.21, 4.006, 24.261], [7.916, 9.259, 24.632], [0.674, 7.227, 20.303], [2.708, 4.007, 22.673], [10.358, 5.757, 24.682], [4.101, 4.646, 15.098], [7.806, 2.777, 11.577], [4.816, 7.98, 18.095], [7.602, 5.493, 15.723], [5.508, 10.399, 14.606], [6.852, 4.564, 12.925], [5.182, 7.508, 20.162], [9.563, 0.216, 15.839], [2.286, 0.535, 12.327], [2.673, 9.913, 13.536], [8.084, 5.109, 14.12], [4.849, 5.638, 16.334], [3.065, 1.005, 20.863], [2.448, 4.229, 15.5], [7.212, 9.466, 13.305], [8.022, 7.918, 20.779], [1.575, 8.776, 14.247], [0.944, 2.286, 14.92], [4.409, 7.341, 16.507], [10.046, 9.524, 18.409], [5.38, 8.518, 15.675], [1.484, 5.337, 17.133], [0.717, 6.855, 18.419], [4.183, 9.067, 13.029], [0.049, 7.318, 15.815], [5.929, 3.166, 18.626], [9.056, 8.57, 14.325], [7.714, 2.672, 16.386], [9.281, 3.772, 14.44], [8.81, 6.875, 17.768]]}, "structure_after_r2SCAN": {"cell_angstrom": [10.5, 10.5, 30.0], "elements": "O O O O O O O O O Si O O Si Si O Si Si Si O O O O O O O Si O O O O O Si O O O O O O O O O O Si Si Si O Si O O O Si O O O Si Si O O Si Si Si O Si O Si Si O O Si O Si Si O Hf O O O O O O O Hf Hf O O O Hf Hf O Hf O O O Hf Hf O Hf O O O Hf O O O O O O Hf O O O O Hf O O Hf O Hf Hf O O O O Hf O Hf O O O O O Hf O Hf Hf O Hf Hf O Hf O Hf O O Al Ho O O Ho O Ho O O Al Al O Al O O Al O O Al O O Ho O O O O Ho O O Ho", "tags": "100100010010101110101101110110001101111000110010000000101110111110110000222121121221112121122211111112121211212221111122122112111222221221222122111111111111111111111111111111", "positions_angstrom": [[2.335, 2.284, 10.338], [7.977, 2.748, 6.943], [0.426, 9.484, 7.525], [2.548, 7.267, 11.886], [2.584, 2.646, 5.815], [4.185, 0.449, 6.277], [9.515, 9.741, 5.339], [1.736, 5.6, 10.018], [2.039, 4.202, 7.842], [7.746, 1.691, 8.139], [0.111, 0.807, 10.541], [6.371, 1.012, 7.682], [3.289, 1.803, 9.134], [0.568, 9.525, 5.899], [7.421, 8.46, 16.322], [5.095, 4.375, 9.282], [1.027, 8.106, 15.628], [9.56, 9.828, 8.313], [6.254, 9.838, 10.682], [1.297, 8.131, 5.402], [8.242, 6.009, 10.354], [4.176, 0.598, 9.714], [8.597, 4.931, 5.702], [1.02, 9.492, 16.545], [7.484, 2.317, 9.58], [1.437, 6.186, 11.497], [0.085, 3.268, 6.314], [9.3, 4.285, 12.012], [5.291, 4.208, 10.944], [8.351, 9.051, 7.558], [9.152, 0.88, 8.143], [5.559, 10.349, 6.935], [1.383, 5.112, 12.68], [8.517, 6.472, 13.168], [2.138, 6.81, 7.577], [9.758, 9.404, 12.527], [9.395, 9.288, 9.841], [6.039, 1.385, 12.533], [-0.061, 6.791, 11.422], [9.245, 4.48, 8.285], [2.243, 1.184, 7.968], [7.773, 6.522, 7.653], [9.13, 5.894, 11.718], [4.046, 7.849, 11.798], [9.147, 3.828, 6.777], [1.614, 5.299, 5.519], [5.25, 5.138, 12.32], [8.038, 7.598, 5.316], [1.598, 0.23, 5.566], [6.657, 4.666, 8.912], [1.607, 3.85, 6.323], [4.051, 5.562, 8.835], [10.165, 6.702, 6.682], [6.602, 9.758, 5.795], [6.81, 10.556, 12.026], [1.216, 6.734, 6.242], [4.007, 4.826, 13.244], [5.214, 6.717, 11.958], [4.952, 9.697, 9.711], [2.69, 1.112, 6.398], [-0.396, 10.134, 17.008], [3.008, 0.45, 14.411], [9.58, 10.22, 11.174], [4.125, 8.465, 10.319], [1.47, 1.306, 11.298], [8.066, 5.465, 8.833], [4.38, 2.991, 8.779], [8.268, 0.693, 11.58], [8.619, 6.443, 6.28], [5.19, 9.317, 8.166], [2.451, 5.576, 8.59], [8.099, 9.102, 5.946], [4.767, 3.929, 22.72], [3.298, 7.43, 24.107], [2.002, 2.183, 24.482], [6.876, 5.12, 18.249], [4.444, 9.179, 24.532], [3.322, 2.453, 20.394], [0.938, 2.211, 12.554], [7.297, 3.931, 22.53], [2.111, 7.024, 16.225], [5.884, 5.679, 23.01], [0.633, 2.183, 23.007], [3.366, -0.032, 19.673], [0.824, 5.562, 20.94], [5.992, 5.79, 20.87], [0.635, 9.181, 23.005], [2.449, 4.253, 20.447], [9.696, 2.179, 24.534], [-0.511, 10.358, 19.865], [1.258, 3.88, 18.929], [2.003, 9.184, 24.48], [2.001, 5.686, 24.481], [3.298, 0.43, 24.11], [-0.504, 2.851, 19.117], [-0.242, 1.061, 17.846], [6.687, 4.089, 19.996], [2.639, 1.804, 17.478], [0.726, 1.57, 20.548], [6.067, 0.13, 18.753], [9.155, 2.26, 15.969], [2.048, 7.431, 22.522], [0.676, 9.015, 20.774], [4.442, 5.679, 24.532], [4.327, 3.045, 15.482], [7.252, 5.682, 24.486], [9.804, 3.67, 17.259], [0.415, 3.703, 13.599], [-0.483, 3.932, 22.72], [6.141, 2.204, 20.882], [-0.482, 7.432, 22.719], [9.696, 9.181, 24.532], [8.548, 7.431, 24.112], [4.887, 0.342, 16.652], [8.645, 3.938, 19.918], [6.018, 4.096, 16.735], [5.978, 9.04, 20.984], [2.541, 1.979, 15.592], [3.296, 3.929, 24.11], [7.298, 0.431, 22.528], [8.701, 6.795, 20.103], [7.254, 2.183, 24.487], [7.299, 7.43, 22.528], [4.323, 1.308, 18.45], [3.426, 5.667, 19.684], [5.885, 2.182, 23.012], [8.46, 9.413, 20.677], [8.631, 1.348, 19.813], [6.696, 7.854, 18.915], [2.047, 0.432, 22.524], [4.77, 0.432, 22.72], [8.55, 0.43, 24.111], [-0.481, 0.431, 22.716], [0.633, 5.683, 23.006], [5.848, 9.071, 17.363], [4.444, 2.18, 24.537], [5.886, 9.181, 23.01], [6.975, 0.426, 20.453], [4.772, 7.43, 22.719], [8.548, 3.93, 24.114], [7.253, 9.184, 24.485], [0.058, 7.125, 20.063], [2.045, 3.932, 22.526], [9.695, 5.682, 24.535], [3.651, 4.559, 14.88], [7.35, 2.907, 11.518], [4.266, 7.875, 17.974], [7.298, 5.485, 15.748], [5.106, 10.304, 14.516], [6.626, 4.584, 13.023], [4.64, 7.391, 20.004], [9.156, 0.072, 15.764], [2.236, -0.028, 11.782], [2.429, 9.684, 13.296], [7.885, 5.096, 14.174], [4.361, 5.544, 16.15], [2.459, 0.959, 20.746], [1.945, 4.162, 15.17], [6.922, 9.579, 13.32], [7.453, 7.904, 20.624], [1.42, 8.584, 14.166], [0.538, 2.146, 15.168], [3.874, 7.229, 16.396], [9.598, 9.178, 18.243], [4.806, 8.441, 15.574], [1.104, 5.061, 17.133], [0.04, 6.504, 18.215], [4.069, 8.967, 12.972], [-0.463, 7.446, 15.64], [5.394, 3.104, 18.465], [8.706, 8.629, 14.234], [7.234, 2.616, 16.23], [9.042, 3.741, 14.497], [8.238, 6.801, 17.555]]}, "notes_on_the_results": {"known_limit": "Where our DFT code holds a lanthanide's 4f shell in the core, it uses pslibrary's PAW files with an added f projector. That projector was set by agreement with VASP, so a repeat in VASP isn't wholly independent. "}, "run_times": ["melt and quench of 2 cells with the learned potential PET-MAD, 64 runs (174 atoms): 2,247 to 5,195 s each on 4 vCPUs (AMD EPYC, Intel Xeon).", "r²SCAN relaxation in our DFT code, 128 runs (174 atoms): 154 to 872 s each on 16 vCPUs (AMD EPYC, Intel Xeon).", "HSE06 single point in our DFT code, 4 runs (174 atoms): 819 to 1,365 s each on 16 vCPUs (AMD EPYC, Intel Xeon)."]}